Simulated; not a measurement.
{"formula": "MnH2Te2", "space_group": "C2/m", "property": "electric field gradients and quadrupole couplings", "method": {"name": "r²SCAN+rVV10", "program": "dft", "known_error": "In our tests on 74 crystals, none a known magnet or with a U, 83 quadrupole couplings lay typically 10% from the measured ones, but small ones can be far off, and in four salts with nearly degenerate d orbitals Fe's Mössbauer splittings were mostly 1.6 to 3 times too large."}, "notes": ["The gradients are for atoms at rest. Vzz is the tensor's principal value of largest size. A coupling is the size of eQVzz/h, for the isotope's tabulated quadrupole moment Q (Stone, IAEA, INDC(NDS)-0833, 2021).", "Spin–orbit coupling is left out, which can move the gradients at and beside Te. In our tests it moved some heavy elements' by next to nothing, and Bi's in Bi₂Se₃ by over half.", "The gradients are those of the magnetic state, whose order, uneven filling of the orbitals or slight distortion can give a site a gradient or an asymmetry that the structure's symmetry forbids. Where it makes a site's atoms differ, the largest is given. An NQR line leaves out the hyperfine field of that order, which would split it.", "Our tests had no ²H.", "The remaining notes are on the crystal's structure and ground state.", "r²SCAN+rVV10 can give a metal moments that are too large, or that the real one lacks, and can choose the wrong order."], "caution": "Some of these results are doubtful; see the notes after them.", "structure": {"cell": {"a": 6.543, "b": 3.801, "c": 9.179, "beta": 90.88}, "sites": [["Mn", "2a", 0, 0, 0], ["H", "4i", 0.0433, 0, 0.5269], ["Te", "4i", 0.331, 0, 0.8284]], "relaxed_in": "r²SCAN+rVV10", "starting_structure": "a calculated one from the Alexandria database"}, "values": {"sites": {"Mn": {"Vzz_1e21_V_per_m2": -0.82, "asymmetry": 0.1, "Vzz_axis": "along c", "isotope": "55Mn", "quadrupole_coupling_size_MHz": 6.52, "highest_NQR_line_MHz": 1.95}, "H": {"Vzz_1e21_V_per_m2": 3.22, "asymmetry": 0.0, "isotope": "2H", "quadrupole_coupling_size_MHz": 0.223, "highest_NQR_line_MHz": 0.167}, "Te": {"Vzz_1e21_V_per_m2": -12.0, "asymmetry": 0.08}}}, "ground_state": {"method": "r²SCAN+rVV10", "program": "dft", "energy_above_hull_meV_per_atom": 42, "magnetic_order": "ferromagnetic", "kind_of_order_is_decided_in_this_method": false}, "notes_on_the_results": {"notes": ["By Löwdin's projections, Mn's d orbitals hold 5.52 electrons, and dxy + dx²−y² − (dxz + dyz)/2 − dz² is −0.01, with z along the axis of Vzz. These counts move charge from anions to cations, so they compare only between sites with like neighbours, and to about 0.03 electron. A positive imbalance makes Vzz more positive, but uneven p orbitals, which aren't counted, often outweigh it.", "At H and Te, a coarser mesh of k-points may change the gradient by up to a quarter, or by 0.04 × 10²¹ V/m² where it is small.", "The remaining notes are on the crystal's structure and ground state.", "The magnetic order is undecided, since the lowest states are too close to rank with confidence."]}, "run_times": {"this_property": ["r²SCAN+rVV10 single point with electric field gradients, 2 runs (5 atoms, spin-polarised): 29 s (1,734 k-points) and 57 s (3,584 k-points) on 16 vCPUs (AMD EPYC).", "r²SCAN+rVV10 single point (5 atoms, 800 k-points, spin-polarised): 22 s on 16 vCPUs (AMD EPYC).", "Together these used 29 vCPU-minutes."]}}